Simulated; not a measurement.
{"formula": "C7H7LaN2O8", "space_group": "P-1", "property": "electric field gradients and quadrupole couplings", "method": {"name": "r²SCAN+rVV10", "program": "dft", "known_error": "In our tests on 74 crystals, 83 quadrupole couplings of various elements lay typically 10% from the measured ones, and within 25% four times in five, though small ones can be far off."}, "notes": ["The gradients are for atoms at rest. Vzz is the tensor's principal value of largest size. A coupling is the size of eQVzz/h, for the isotope's tabulated quadrupole moment Q (Stone, IAEA, INDC(NDS)-0833, 2021). A site's number counts its element's sites in the structure's order.", "Our tests had no ²H, and no ¹⁴N in a molecule. Where water or a CH₃, NH₃ or NH₄ group turns, a measured coupling is an average, and can be far smaller.", "The remaining notes are on the crystal's structure and ground state.", "The gap in r²SCAN+rVV10 is typically 20 to 30% too narrow, by our tests."], "caution": "Some of these results are doubtful; see the notes after them.", "structure": {"cell": {"a": 7.861, "b": 8.631, "c": 8.721, "alpha": 115.24, "beta": 99.72, "gamma": 97.32}, "sites": [["La", "2i", 0.1624, 0.4206, 0.1781], ["C", "2i", 0.0716, 0.9938, 0.07], ["C", "2i", 0.1127, 0.3463, 0.7526], ["C", "2i", 0.2298, 0.2216, 0.7465], ["C", "2i", 0.2436, 0.09, 0.5899], ["C", "2i", 0.4194, 0.1288, 0.8985], ["C", "2i", 0.4324, -0.0043, 0.7414], ["C", "2i", 0.4412, 0.5263, 0.5659], ["O", "2i", 0.0119, 0.3264, 0.6159], ["O", "2i", 0.0547, 0.8492, 0.0749], ["O", "2i", 0.078, 0.7057, 0.7104], ["O", "2i", 0.1172, 0.4672, 0.9031], ["O", "2i", 0.1921, 0.1275, 0.1672], ["O", "2i", 0.2851, 0.529, 0.5049], ["O", "2i", 0.2968, 0.7315, 0.2505], ["O", "2i", 0.4913, 0.4375, 0.2794], ["N", "2i", 0.3155, 0.2388, 0.9009], ["N", "2i", 0.3431, 0.9755, 0.588], ["H", "2i", 0.0229, 0.7182, 0.6084], ["H", "2i", 0.1614, 0.6338, 0.6626], ["H", "2i", 0.1728, 0.076, 0.4648], ["H", "2i", 0.2243, 0.7801, 0.187], ["H", "2i", 0.3213, 0.817, 0.3769], ["H", "2i", 0.4938, 0.1483, 0.0242], ["H", "2i", 0.4816, 0.0936, 0.2596]], "relaxed_in": "r²SCAN+rVV10", "starting_structure": "a measured one from the Crystallography Open Database"}, "values": {"sites": {"La": {"Vzz_1e21_V_per_m2": 7.92, "asymmetry": 0.26, "isotope": "139La", "quadrupole_coupling_size_MHz": 39.5, "highest_NQR_line_MHz": 8.4}, "C1": {"Vzz_1e21_V_per_m2": 3.75, "asymmetry": 0.24}, "C2": {"Vzz_1e21_V_per_m2": 3.6, "asymmetry": 0.31}, "C3": {"Vzz_1e21_V_per_m2": 2.5, "asymmetry": 0.65}, "C4": {"Vzz_1e21_V_per_m2": 3.21, "asymmetry": 0.6}, "C5": {"Vzz_1e21_V_per_m2": 3.24, "asymmetry": 0.64}, "C6": {"Vzz_1e21_V_per_m2": 3.38, "asymmetry": 0.63}, "C7": {"Vzz_1e21_V_per_m2": 3.77, "asymmetry": 0.25}, "O1": {"Vzz_1e21_V_per_m2": -12.4, "asymmetry": 0.44, "isotope": "17O", "quadrupole_coupling_size_MHz": 7.65, "highest_NQR_line_MHz": 2.22}, "O2": {"Vzz_1e21_V_per_m2": -11.4, "asymmetry": 0.66, "isotope": "17O", "quadrupole_coupling_size_MHz": 7.07, "highest_NQR_line_MHz": 1.98}, "O3": {"Vzz_1e21_V_per_m2": -12.8, "asymmetry": 0.81, "isotope": "17O", "quadrupole_coupling_size_MHz": 7.94, "highest_NQR_line_MHz": 2.16}, "O4": {"Vzz_1e21_V_per_m2": -10.9, "asymmetry": 0.81, "isotope": "17O", "quadrupole_coupling_size_MHz": 6.73, "highest_NQR_line_MHz": 1.84}, "O5": {"Vzz_1e21_V_per_m2": -12.4, "asymmetry": 0.47, "isotope": "17O", "quadrupole_coupling_size_MHz": 7.7, "highest_NQR_line_MHz": 2.22}, "O6": {"Vzz_1e21_V_per_m2": -11.7, "asymmetry": 0.56, "isotope": "17O", "quadrupole_coupling_size_MHz": 7.23, "highest_NQR_line_MHz": 2.06}, "O7": {"Vzz_1e21_V_per_m2": -12.7, "asymmetry": 0.82, "isotope": "17O", "quadrupole_coupling_size_MHz": 7.85, "highest_NQR_line_MHz": 2.14}, "O8": {"Vzz_1e21_V_per_m2": -12.8, "asymmetry": 0.37, "isotope": "17O", "quadrupole_coupling_size_MHz": 7.9, "highest_NQR_line_MHz": 2.31}, "N1": {"Vzz_1e21_V_per_m2": -9.42, "asymmetry": 0.47, "Vzz_axis": "at 57° to its shortest bond (to C)", "isotope": "14N", "quadrupole_coupling_size_MHz": 4.66, "highest_NQR_line_MHz": 4.04}, "N2": {"Vzz_1e21_V_per_m2": -9.49, "asymmetry": 0.43, "Vzz_axis": "at 58° to its shortest bond (to C)", "isotope": "14N", "quadrupole_coupling_size_MHz": 4.69, "highest_NQR_line_MHz": 4.02}, "H1": {"Vzz_1e21_V_per_m2": 3.64, "asymmetry": 0.12, "isotope": "2H", "quadrupole_coupling_size_MHz": 0.251, "highest_NQR_line_MHz": 0.196}, "H2": {"Vzz_1e21_V_per_m2": 3.45, "asymmetry": 0.11, "isotope": "2H", "quadrupole_coupling_size_MHz": 0.239, "highest_NQR_line_MHz": 0.186}, "H3": {"Vzz_1e21_V_per_m2": 2.75, "asymmetry": 0.07, "isotope": "2H", "quadrupole_coupling_size_MHz": 0.19, "highest_NQR_line_MHz": 0.146}, "H4": {"Vzz_1e21_V_per_m2": 3.48, "asymmetry": 0.1, "isotope": "2H", "quadrupole_coupling_size_MHz": 0.24, "highest_NQR_line_MHz": 0.187}, "H5": {"Vzz_1e21_V_per_m2": 2.77, "asymmetry": 0.17, "isotope": "2H", "quadrupole_coupling_size_MHz": 0.191, "highest_NQR_line_MHz": 0.151}, "H6": {"Vzz_1e21_V_per_m2": 2.82, "asymmetry": 0.06, "isotope": "2H", "quadrupole_coupling_size_MHz": 0.195, "highest_NQR_line_MHz": 0.149}, "H7": {"Vzz_1e21_V_per_m2": 2.7, "asymmetry": 0.08, "isotope": "2H", "quadrupole_coupling_size_MHz": 0.186, "highest_NQR_line_MHz": 0.144}}}, "ground_state": {"method": "r²SCAN+rVV10", "program": "dft", "energy_above_hull_meV_per_atom": 149, "magnetic_order": "none"}, "notes_on_the_results": {"notes": ["By Löwdin's projections, N1's p orbital along the axis of Vzz holds 1.56 electrons, and the two across it 1.13 each on average; N2's p orbital along the axis of Vzz holds 1.57 electrons, and the two across it 1.13 each on average. These counts move charge from anions to cations, so they compare only between sites with like neighbours, and to about 0.03 electron. In our tests such counts followed large changes of a gradient, but not always those of about 10%.", "Where the asymmetry is near 1, Vzz's sign and axis say little."]}, "run_times": {"this_property": ["r²SCAN+rVV10 single point with electric field gradients (50 atoms, 96 k-points): 29 s on 16 vCPUs (AMD EPYC).", "r²SCAN+rVV10 single point (50 atoms, 96 k-points): 51 s on 16 vCPUs (AMD EPYC).", "Together these used 21 vCPU-minutes."]}}